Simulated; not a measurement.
{"formula": "SrRhGa", "space_group": "Pnma", "property": "optical response and colour of a metal", "method": {"name": "r²SCAN", "program": "dft", "known_error": "In our tests on 21 metals, its reflectance near 633 nm missed the measured one by 4 percentage points in the median, but by 19 to 28 in copper, TiN and AuAl₂, and in an earlier test by 38 in VN."}, "notes": ["The spectrum is that of independent particles, without local fields or spin–orbit coupling. The free electrons' damping isn't calculated, but taken as 0.1 eV. The transitions between bands are smeared by 0.1 eV, and their lifetimes, which would smooth peaks and dips, are left out.", "A reflectance is a flat surface's at normal incidence, and the colour is that of its mirror reflection in daylight. They and ε are means over polarisations. The film is free-standing and has that mean ε, and the sunlight is AM1.5G. The sphere is far smaller than the wavelength, and a value for a range is a mean over photon energy.", "The lowest plasmon is taken as the first energy at which ε₁ rises through zero with an ε₂ under 2, or under 5 if that zero is sharp. The strongest peak of energy loss can lie far higher. Over 8 eV ε₁ often grazes zero, so the plasmon can be many eV wide, and another zero could have counted. Its energy hasn't been tested against measurement."], "structure": {"cell": {"a": 7.64, "b": 4.559, "c": 7.304}, "sites": [["Sr", "4c", 0.0175, 0.25, 0.1852], ["Rh", "4c", 0.3446, 0.25, 0.922], ["Ga", "4c", 0.179, 0.25, 0.5996]], "relaxed_in": "r²SCAN", "starting_structure": "a calculated one from the Alexandria database"}, "values": {"unscreened_plasma_energy_of_free_electrons_eV": 3.32, "least_unscreened_plasma_energy_over_polarisations_eV": 2.04, "polarisation_of_plasmon_and_onset": "along c", "lowest_plasmon_eV": 11.09, "interband_onset_eV": null, "reflectance_percent": {"450 nm": 48, "550 nm": 53, "633 nm": 56, "650 nm": 56}, "permittivity_at_633_nm": {"ε1": -3.9, "ε2": 18}, "interband_ε2": {"0.5 eV": 50, "0.75 eV": 41, "1 eV": 28, "1.25 eV": 25, "1.5 eV": 22, "2 eV": 17, "3 eV": 9.0, "5 eV": 4.1}, "plasmonic_quality_−ε1/ε2_at_633_nm": 0.22, "colour_CIELAB": {"L*": 78, "a*": 0, "b*": 5, "C*": 5}, "sunlight_absorbed_by_an_opaque_piece_percent": 43, "daylight_through_a_10_nm_film_percent": 30, "width_of_hyperbolic_range_eV": 0.0, "absorption_of_a_small_sphere_in_water_um2_per_um3": {"400 to 700 nm": 22, "700 to 1350 nm": 6.0}, "mean_interband_ε2_from_800_to_2500_nm": 32}, "ground_state": {"method": "r²SCAN", "program": "dft", "energy_above_hull_meV_per_atom": 101, "magnetic_order": "none"}, "notes_on_the_results": {"notes": ["The free electrons' plasma energy is 3.32 eV (2.0 along a, 3.8 along b and 3.9 along c). The plasmon is given for light polarised along c, where the crystal conducts best. That polarisation's ε₁ first rises through zero at 0.99 eV, but with an ε₂ of 28 that is too damped to count as a plasmon. The lowest zero that is sharp, or has little loss, is the plasmon at 11.09 eV.", "For light polarised along c, the ε₂ of the transitions between bands is already over 1 at 0.3 eV, the lowest energy that is looked at, so no onset is given. A clear window, in which it stays under 1 just above the plasmon, is looked for only where the plasmon lies under 5 eV.", "At 633 nm, depending on the polarisation, it reflects 59% along a, 55% along b and 55% along c, a contrast of 4 points.", "The absorption of a small sphere of it in water has no strong, clear peak between 0.5 and 5 eV, but rises to 100 μm² per μm³ by 5 eV. The sphere's plasmon needs ε₁ near −3.5 and a small ε₂.", "From 0.31 eV to 1.56 eV, ε₁ is negative for one polarisation and positive for another, and that is the widest of several such stretches. But to count as hyperbolic it has to be larger in size than ε₂ in both, and no such range is 0.05 eV wide. Within that stretch it comes nearest at 1.04 eV, where ε is 15 + 27i along a, −19 + 30i along b and 0.40 + 31i along c.", "The remaining notes are on the crystal's structure and ground state.", "The crystal lies 101 meV per atom above another structure of this formula, one from OQMD in space group P4/nmm."]}, "run_times": {"this_property": ["r²SCAN single point with independent-particle optics (12 atoms, 224 k-points, 112-point k-mesh for the optics, 195 bands, k·p interpolation between the k-points): 6.0 min on 4 vCPUs (Intel Xeon)."]}}